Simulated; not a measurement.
{"formula": "CsAtCl2", "space_group": "R-3m", "property": "electric field gradients and quadrupole couplings", "method": {"name": "r²SCAN+rVV10", "program": "dft", "known_error": "In our tests on 74 crystals, 83 quadrupole couplings of various elements lay typically 10% from the measured ones, and within 25% four times in five, though small ones can be far off."}, "notes": ["The gradients are for atoms at rest. Vzz is the tensor's principal value of largest size. A coupling is the size of eQVzz/h, for the isotope's tabulated quadrupole moment Q (Stone, IAEA, INDC(NDS)-0833, 2021).", "Spin–orbit coupling is left out, which can move the gradients at and beside At. In our tests it moved some heavy elements' by next to nothing, and Bi's in Bi₂Se₃ by over half.", "We haven't compared a gradient at At with measurement, so the known error doesn't cover it.", "The remaining notes are on the crystal's structure and ground state.", "Nearly all the compounds of At from which the hull is built are copies of like elements' compounds, so a missing competing phase is likelier than usual.", "Spin–orbit coupling, left out unless a result names it, is strong in At. In our r²SCAN tests it raised four astatides' formation energies by 0.2 eV per At atom, lowered KAtF₄'s by as much, and narrowed the astatides' gaps by up to 0.9 eV.", "The gap of a halide in r²SCAN+rVV10 is typically 25 to 35% too narrow, by our tests.", "With spin–orbit coupling a gap in r²SCAN+rVV10 is usually too narrow, so it needn't be nearer the real one than the gap without."], "values": {"sites": {"Cs": {"Vzz_1e21_V_per_m2": 2.81, "asymmetry": 0.0, "isotope": "133Cs", "quadrupole_coupling_size_MHz": 0.233, "highest_NQR_line_MHz": 0.05}, "At": {"Vzz_1e21_V_per_m2": 396, "asymmetry": 0.0}, "Cl": {"Vzz_1e21_V_per_m2": 19.9, "asymmetry": 0.0, "Vzz_axis": "along c (towards a neighbouring At)", "isotope": "35Cl", "quadrupole_coupling_size_MHz": 39.3, "highest_NQR_line_MHz": 19.6}}}, "structure": {"cell": {"a": 6.262, "c": 12.525}, "sites": [["Cs", "3a", 0, 0, 0], ["At", "3b", 0, 0, 0.5], ["Cl", "6c", 0, 0, 0.2902]], "relaxed_in": "r²SCAN+rVV10", "starting_structure": "a guess, made by putting other elements into another crystal's structure, with its cell estimated from like compounds, by learned potentials and a fit to DFT's volumes"}, "ground_state": {"method": "r²SCAN+rVV10", "program": "dft", "energy_above_hull_meV_per_atom": 0, "magnetic_order": "none"}, "notes_on_the_results": {"notes": ["By Löwdin's projections, Cl's p orbital along the axis of Vzz holds 1.58 electrons, and the two across it 1.91 each on average. These counts move charge from anions to cations, so they compare only between sites with like neighbours, and to about 0.03 electron. In our tests such counts followed large changes of a gradient, but not always those of about 10%."]}, "run_times": {"this_property": ["r²SCAN+rVV10 single point with electric field gradients (4 atoms, 7×7×7 k-mesh): 10 s on 4 vCPUs (Intel Xeon).", "r²SCAN+rVV10 single point (4 atoms, 7×7×7 k-mesh): 13 s on 4 vCPUs (Intel Xeon).", "Together these used 92 vCPU-seconds."]}}